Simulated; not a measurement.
{"material": "In on AlP(001)", "family": "semiconductors under one contact", "design": {"semiconductor": "AlP", "face": "(001)", "contact": "In"}, "name": "In on AlP(001)", "semiconductor": "AlP", "semiconductor_face": "(001)", "contact": "In", "contact_structure": "body-centred tetragonal", "contact_space_group": "I4/mmm", "spin": "none, so any magnetic order is left out", "terminating_element": null, "segregated_element": null, "method": "Periodic cells of alternating semiconductor and contact, each with two interfaces and its own orientation of the contact, which takes the strain. The learned potential PET-MAD chose each cell's endings and arrangement. Our DFT code then relaxed all but the semiconductor's middle in r²SCAN (PAW, 480 eV). A barrier joins r²SCAN's Fermi level to the bulk's HSE06 band edges through the electrostatic potential in that middle, with spin–orbit coupling in the valence edge. It and the interface energy are means of the cell's two interfaces. The interface energy is against the bulk semiconductor and the strained contact, whose strain energy is the learned potential's, at the chemical potentials given, which are in the middle of any range that is left free, and against the pure element for any added atoms. That with no reservoir has each cell at the potentials that favour it least, of those that the two crystals allow. A relaxation has settled once its forces are under 0.12 eV/Å and the next step promises under 0.03 eV, or once they are under 0.35 eV/Å and two steps have gained under 0.03 eV.", "check_against_measurements": {"summary": "The calculated electron barriers were compared with 84 published values, for cleanly laid metals and a few silicides on 16 semiconductors, and their difference between two semiconductors under one contact was 0.42 eV off (root mean square), or 0.38 eV without two partly finished cases. Diamond, SiC, GaN and ZnO were then set aside, as their barriers had been 0.6 to 1.2 eV off in separate checks of changing the contact, and on the other eleven it was 0.30 eV off, against 0.58 eV for predicting none, with barriers that were 0.16 eV too low on average, and nearly 0.4 eV on ZnS, ZnTe and CdTe. The difference between two contacts on one III–V crystal was worse than predicting none, and so was that between two nitrides or other such compounds on Si or Ge. On Ge, counting a later comparison, six of the seven contacts that were calculated under 0.35 eV measure 0.49 to 0.60. The ordered alloys, InAs, GaSb, AlSb, AlP, BP, BAs, BeTe, CdSe, the polar faces of CdS, compound contacts on any of these but Si and Ge, hole barriers, interface energies and the effect of changing the face are unchecked.", "properties": {"electron barrier": {"bar": "missed, with an error in a change of 0.42 eV, against a bar of 0.40 and 1.50 for predicting no change, once two partly finished cases are counted", "least_change_taken_as_resolved": "0.45 eV"}}, "failed": {"a barrier's change between two contacts on one III–V crystal": "an error in a change of 0.22 eV, against a bar of 0.40 and 0.17 for predicting no change", "a barrier's change between two nitrides or other such compounds on Si or Ge": "an error in a change of 0.36 eV, against a bar of 0.40 and 0.26 for predicting no change"}}, "notes": ["every interface is clean and at 0 K; the search lets the outer 3 to 4 Å of each crystal mix, which for a reactive metal can take up most or all of the contact, as that may be only 11 Å thick", "the search is short and can miss the lowest arrangement, and the barriers have no image lowering or band bending", "the k-mesh is shifted to leave out the zone's centre, so states at a band's very edge aren't sampled; a negative barrier means that the Fermi level lies in the band, and its size is rough", "VASP supplied the band edges' small steps from the k-mesh to the true extrema, and the spin–orbit shift"], "caution": "Some of these results are doubtful; see the notes after them.", "electron_barrier_eV": 0.99, "hole_barrier_eV": 1.27, "hse06_band_gap_eV": 2.26, "interface_energy_J_per_m2": 0.45, "interface_energy_with_no_reservoir_J_per_m2": 0.85, "values_are": "means over the cells", "cells_without_a_result": 0, "barrier_standard_error_eV": 0.07, "barrier_standard_error_is": "from the 0.14 eV by which such a contact's cells usually scatter", "chemical_potentials_against_the_elements_eV": {"Al": -0.75, "P": -0.75, "In": 0.0}, "cells": [{"contact_face": "(101)", "contact_strains_percent": [2.6, -5.7], "area_angstrom2": 74.9, "formula": "Al40In40P45", "electron_barrier_eV": 1.0, "hole_barrier_eV": 1.26, "interface_energy_J_per_m2": 0.47, "k_mesh": [4, 4, 1], "largest_force_eV_per_angstrom": 0.079, "relaxation_settled": true, "thickest_mixed_layer_angstrom": 0.0, "contact_atoms": 40, "contact_atoms_over_3.6_angstrom_from_the_semiconductors": 30, "structure_from_the_learned_potential": {"lattice_angstrom": [[3.869, 7.738, 0.0], [-7.738, 3.869, 0.0], [0.142, -0.203, 38.299]], "species": ["In", "In", "In", "In", "In", "In", "In", "In", "In", "In", "In", "In", "In", "In", "In", "In", "P", "P", "P", "P", "P", "Al", "Al", "Al", "Al", "Al", "P", "P", "P", "P", "P", "Al", "Al", "Al", "Al", "Al", "P", "P", "P", "P", "P", "Al", "Al", "Al", "Al", "Al", "P", "P", "P", "P", "P", "Al", "Al", "Al", "Al", "Al", "P", "P", "P", "P", "P", "Al", "Al", "Al", "Al", "Al", "P", "P", "P", "P", "P", "Al", "Al", "Al", "Al", "Al", "P", "P", "P", "P", "P", "Al", "Al", "Al", "Al", "Al", "P", "P", "P", "P", "P", "Al", "Al", "Al", "Al", "Al", "P", "P", "P", "P", "P", "In", "In", "In", "In", "In", "In", "In", "In", "In", "In", "In", "In", "In", "In", "In", "In", "In", "In", "In", "In", "In", "In", "In", "In"], "cartesian_positions_angstrom": [[-3.325, 1.099, -16.116], [-0.385, 5.394, -15.709], [-5.09, 9.325, -15.967], [-2.243, 10.183, -15.913], [-0.154, 1.984, -15.601], [-3.947, 6.236, -15.649], [-1.781, 7.697, -14.245], [-2.48, 3.673, -14.354], [2.13, 7.583, -13.967], [-5.607, 4.398, -13.906], [-6.018, 7.513, -13.776], [-3.708, 7.749, -11.978], [-0.007, 7.703, -11.932], [-0.479, 3.857, -11.915], [0.178, 0.033, -11.819], [-3.722, 3.862, -11.709], [-3.842, 9.649, -10.286], [0.004, 9.595, -10.232], [-0.025, 5.782, -10.287], [-3.842, 5.884, -10.235], [-0.024, 1.974, -10.243], [1.932, 5.783, -8.952], [-5.808, 5.844, -8.916], [-1.94, 9.666, -8.887], [-1.916, 5.83, -8.878], [-1.929, 1.9, -8.867], [-5.803, 3.888, -7.556], [1.937, 7.698, -7.535], [-5.801, 7.754, -7.533], [-1.929, 7.749, -7.504], [-1.94, 3.868, -7.536], [0.01, 7.736, -6.15], [-3.874, 3.872, -6.162], [-3.872, 7.741, -6.152], [0.007, -0.002, -6.162], [-0.004, 3.871, -6.161], [0.0, 9.673, -4.788], [-3.869, 5.804, -4.788], [-3.869, 9.673, -4.788], [0.0, 1.935, -4.788], [0.0, 5.804, -4.788], [1.935, 5.804, -3.42], [-1.935, 1.935, -3.42], [-1.935, 5.804, -3.42], [-1.935, 9.673, -3.42], [-5.804, 5.804, -3.42], [1.935, 7.738, -2.052], [-1.935, 3.869, -2.052], [-1.935, 7.738, -2.052], [-5.804, 3.869, -2.052], [1.935, 3.869, -2.052], [-3.869, 7.738, -0.684], [0.0, 0.0, -0.684], [0.0, 3.869, -0.684], [0.0, 7.738, -0.684], [-3.869, 3.869, -0.684], [-3.869, 9.673, 0.684], [0.0, 1.935, 0.684], [0.0, 5.804, 0.684], [-3.869, 1.935, 0.684], [-3.869, 5.804, 0.684], [-1.935, 5.804, 2.052], [-1.935, 9.673, 2.052], [-5.804, 5.804, 2.052], [1.935, 5.804, 2.052], [-1.935, 1.935, 2.052], [-1.935, 7.738, 3.42], [-5.804, 3.869, 3.42], [1.935, 3.869, 3.42], [1.935, 7.738, 3.42], [-1.935, 3.869, 3.42], [0.0, 3.869, 4.788], [0.0, 7.738, 4.788], [-3.869, 3.869, 4.788], [-3.869, 7.738, 4.788], [0.0, 0.0, 4.788], [-0.007, 5.805, 6.16], [-3.864, 1.934, 6.162], [-3.869, 5.802, 6.157], [-3.863, 9.673, 6.157], [-0.006, 1.935, 6.156], [1.936, 5.809, 7.515], [-1.93, 9.669, 7.53], [-5.808, 5.799, 7.518], [-1.933, 1.941, 7.54], [-1.94, 5.801, 7.535], [1.928, 3.871, 8.875], [1.964, 7.733, 8.901], [-1.938, 7.736, 8.906], [-1.947, 3.873, 8.928], [-5.811, 3.87, 8.902], [-3.893, 7.746, 10.253], [0.023, 7.729, 10.244], [0.015, 3.875, 10.263], [-7.721, 3.865, 10.299], [-3.9, 3.866, 10.289], [-3.923, 5.825, 11.62], [-0.022, 9.64, 11.614], [-3.872, 9.654, 11.642], [0.052, 5.81, 11.628], [0.026, 1.958, 11.632], [-1.943, 9.272, 13.243], [-1.935, 5.892, 13.157], [-5.818, 5.905, 13.322], [-1.945, 2.068, 13.192], [1.957, 5.892, 13.31], [-5.514, 3.664, 15.168], [-2.443, 3.979, 15.332], [2.247, 7.978, 15.404], [1.828, 3.999, 15.537], [-1.948, 7.42, 15.652], [-3.912, 1.734, 16.952], [-4.204, 5.869, 16.983], [-3.765, 9.497, 16.986], [-0.55, 3.605, 17.424], [0.53, 6.388, 17.231], [-7.196, 4.786, 17.306], [-3.733, 5.464, 19.809], [-0.353, 10.143, 19.767], [-0.854, 6.533, 19.909], [-6.079, 7.704, 19.768], [-2.767, 12.228, 20.184], [-3.09, 8.648, 19.742], [-1.389, 3.294, 20.268], [2.184, 7.234, 19.772]]}, "structure_relaxed_in_r2scan": {"lattice_angstrom": [[3.869, 7.738, 0.0], [-7.738, 3.869, 0.0], [0.332, -0.192, 38.261]], "species": ["In", "In", "In", "In", "In", "In", "In", "In", "In", "In", "In", "In", "In", "In", "In", "In", "P", "P", "P", "P", "P", "Al", "Al", "Al", "Al", "Al", "P", "P", "P", "P", "P", "Al", "Al", "Al", "Al", "Al", "P", "P", "P", "P", "P", "Al", "Al", "Al", "Al", "Al", "P", "P", "P", "P", "P", "Al", "Al", "Al", "Al", "Al", "P", "P", "P", "P", "P", "Al", "Al", "Al", "Al", "Al", "P", "P", "P", "P", "P", "Al", "Al", "Al", "Al", "Al", "P", "P", "P", "P", "P", "Al", "Al", "Al", "Al", "Al", "P", "P", "P", "P", "P", "Al", "Al", "Al", "Al", "Al", "P", "P", "P", "P", "P", "In", "In", "In", "In", "In", "In", "In", "In", "In", "In", "In", "In", "In", "In", "In", "In", "In", "In", "In", "In", "In", "In", "In", "In"], "cartesian_positions_angstrom": [[-3.394, 1.084, -16.211], [-0.37, 5.472, -15.732], [-5.038, 9.235, -15.908], [-2.255, 10.194, -15.849], [-0.18, 2.015, -15.716], [-3.936, 6.207, -15.653], [-1.781, 7.686, -14.199], [-2.436, 3.682, -14.376], [2.092, 7.66, -14.052], [-5.6, 4.402, -13.853], [-6.058, 7.422, -13.804], [-3.782, 7.741, -11.974], [0.035, 7.716, -11.921], [-0.442, 3.868, -11.906], [0.12, 0.033, -11.83], [-3.676, 3.877, -11.728], [-3.851, 9.65, -10.287], [0.019, 9.615, -10.236], [-0.017, 5.792, -10.279], [-3.838, 5.877, -10.224], [-0.025, 1.972, -10.236], [1.933, 5.783, -8.942], [-5.808, 5.831, -8.915], [-1.934, 9.672, -8.905], [-1.912, 5.834, -8.878], [-1.927, 1.903, -8.867], [-5.801, 3.881, -7.549], [1.936, 7.701, -7.527], [-5.801, 7.747, -7.529], [-1.929, 7.758, -7.508], [-1.936, 3.871, -7.531], [0.008, 7.737, -6.152], [-3.871, 3.871, -6.164], [-3.871, 7.741, -6.155], [0.006, -0.004, -6.165], [-0.002, 3.871, -6.162], [0.0, 9.673, -4.788], [-3.869, 5.804, -4.788], [-3.869, 9.673, -4.788], [0.0, 1.935, -4.788], [0.0, 5.804, -4.788], [1.935, 5.804, -3.42], [-1.935, 1.935, -3.42], [-1.935, 5.804, -3.42], [-1.935, 9.673, -3.42], [-5.804, 5.804, -3.42], [1.935, 7.738, -2.052], [-1.935, 3.869, -2.052], [-1.935, 7.738, -2.052], [-5.804, 3.869, -2.052], [1.935, 3.869, -2.052], [-3.869, 7.738, -0.684], [0.0, 0.0, -0.684], [0.0, 3.869, -0.684], [0.0, 7.738, -0.684], [-3.869, 3.869, -0.684], [-3.869, 9.673, 0.684], [0.0, 1.935, 0.684], [0.0, 5.804, 0.684], [-3.869, 1.935, 0.684], [-3.869, 5.804, 0.684], [-1.935, 5.804, 2.052], [-1.935, 9.673, 2.052], [-5.804, 5.804, 2.052], [1.935, 5.804, 2.052], [-1.935, 1.935, 2.052], [-1.935, 7.738, 3.42], [-5.804, 3.869, 3.42], [1.935, 3.869, 3.42], [1.935, 7.738, 3.42], [-1.935, 3.869, 3.42], [0.0, 3.869, 4.788], [0.0, 7.738, 4.788], [-3.869, 3.869, 4.788], [-3.869, 7.738, 4.788], [0.0, 0.0, 4.788], [-0.009, 5.805, 6.161], [-3.868, 1.935, 6.164], [-3.87, 5.804, 6.159], [-3.866, 9.674, 6.156], [-0.008, 1.936, 6.158], [1.934, 5.814, 7.516], [-1.936, 9.673, 7.534], [-5.81, 5.803, 7.522], [-1.935, 1.948, 7.541], [-1.943, 5.808, 7.54], [1.923, 3.877, 8.873], [1.952, 7.742, 8.895], [-1.944, 7.743, 8.912], [-1.953, 3.88, 8.926], [-5.811, 3.874, 8.9], [-3.905, 7.752, 10.262], [0.018, 7.748, 10.25], [0.008, 3.891, 10.262], [-7.733, 3.874, 10.288], [-3.9, 3.88, 10.298], [-3.938, 5.835, 11.635], [-0.027, 9.659, 11.625], [-3.892, 9.67, 11.632], [0.042, 5.831, 11.616], [0.011, 1.965, 11.612], [-1.966, 9.352, 13.247], [-1.934, 5.926, 13.16], [-5.859, 5.817, 13.328], [-1.936, 2.102, 13.203], [1.942, 5.895, 13.308], [-5.509, 3.653, 15.257], [-2.442, 4.027, 15.352], [2.276, 7.998, 15.415], [1.812, 3.99, 15.492], [-1.942, 7.482, 15.645], [-3.866, 1.701, 16.906], [-4.192, 5.919, 16.931], [-3.83, 9.47, 16.986], [-0.531, 3.593, 17.414], [0.601, 6.368, 17.254], [-7.17, 4.772, 17.374], [-3.732, 5.455, 19.744], [-0.353, 10.121, 19.686], [-0.856, 6.606, 19.883], [-6.122, 7.543, 19.862], [-2.669, 12.018, 20.195], [-3.115, 8.571, 19.723], [-1.447, 3.416, 20.288], [2.262, 7.079, 19.84]]}}, {"contact_face": "(101)", "contact_strains_percent": [-1.0, -6.1], "area_angstrom2": 44.9, "formula": "Al24In25P27", "electron_barrier_eV": 0.93, "hole_barrier_eV": 1.33, "interface_energy_J_per_m2": 0.44, "k_mesh": [6, 4, 1], "largest_force_eV_per_angstrom": 0.099, "relaxation_settled": true, "thickest_mixed_layer_angstrom": 0.0, "contact_atoms": 25, "contact_atoms_over_3.6_angstrom_from_the_semiconductors": 19, "structure_from_the_learned_potential": {"lattice_angstrom": [[3.869, 3.869, 0.0], [-7.738, 3.869, 0.0], [1.762, -2.486, 39.03]], "species": ["In", "In", "In", "In", "In", "In", "In", "In", "In", "P", "P", "P", "Al", "Al", "Al", "P", "P", "P", "Al", "Al", "Al", "P", "P", "P", "Al", "Al", "Al", "P", "P", "P", "Al", "Al", "Al", "P", "P", "P", "Al", "Al", "Al", "P", "P", "P", "Al", "Al", "Al", "P", "P", "P", "Al", "Al", "Al", "P", "P", "P", "Al", "Al", "Al", "P", "P", "P", "In", "In", "In", "In", "In", "In", "In", "In", "In", "In", "In", "In", "In", "In", "In", "In"], "cartesian_positions_angstrom": [[-4.143, 5.613, -15.638], [-3.391, 2.253, -15.508], [-0.145, 1.924, -15.422], [1.86, 3.737, -14.164], [-5.868, 3.581, -14.009], [-1.776, 4.357, -14.097], [-3.714, 3.885, -11.92], [0.051, 3.871, -11.841], [3.683, 3.843, -11.884], [-3.855, 1.965, -10.256], [-0.009, 1.913, -10.262], [-3.875, 5.793, -10.251], [-1.932, 5.821, -8.909], [-1.935, 1.941, -8.888], [-5.806, 5.784, -8.899], [1.93, 3.862, -7.539], [-5.806, 3.867, -7.521], [-1.928, 3.883, -7.537], [-3.863, 3.871, -6.156], [-0.007, -0.002, -6.155], [0.001, 3.87, -6.156], [-3.869, 5.804, -4.788], [0.0, 1.935, -4.788], [0.0, 5.804, -4.788], [-1.935, 1.935, -3.42], [-1.935, 5.804, -3.42], [-5.804, 5.804, -3.42], [-1.935, 3.869, -2.052], [-5.804, 3.869, -2.052], [1.935, 3.869, -2.052], [0.0, 0.0, -0.684], [0.0, 3.869, -0.684], [-3.869, 3.869, -0.684], [0.0, 1.935, 0.684], [0.0, 5.804, 0.684], [-3.869, 5.804, 0.684], [-1.935, 5.804, 2.052], [1.935, 1.935, 2.052], [-1.935, 1.935, 2.052], [-5.804, 3.869, 3.42], [1.935, 3.869, 3.42], [-1.935, 3.869, 3.42], [0.0, 3.869, 4.788], [-3.869, 3.869, 4.788], [0.0, 0.0, 4.788], [0.0, 5.8, 6.154], [-3.868, 5.806, 6.157], [-0.003, 1.935, 6.161], [-5.802, 5.811, 7.526], [-1.941, 1.924, 7.531], [-1.931, 5.803, 7.525], [1.939, 3.865, 8.918], [-1.957, 3.864, 8.896], [-5.788, 3.874, 8.891], [3.903, 3.859, 10.266], [-3.876, 3.891, 10.293], [-0.028, 3.849, 10.255], [-3.915, 1.918, 11.585], [-3.869, 5.833, 11.669], [0.054, 1.916, 11.629], [-1.917, 5.864, 13.304], [-5.799, 6.056, 13.327], [-1.946, 1.66, 13.124], [-2.07, 3.65, 15.205], [0.892, 4.076, 15.458], [-5.23, 4.023, 15.296], [-1.172, 1.895, 17.554], [-2.803, 7.297, 17.752], [-0.403, 5.169, 18.656], [-3.411, 4.282, 17.76], [-5.814, 6.504, 17.829], [-3.687, 4.388, 20.76], [-0.52, 5.096, 21.718], [1.746, 2.785, 20.775], [-6.724, 3.573, 20.708], [-1.262, 2.016, 20.613]]}, "structure_relaxed_in_r2scan": {"lattice_angstrom": [[3.869, 3.869, 0.0], [-7.738, 3.869, 0.0], [1.83, -2.256, 38.922]], "species": ["In", "In", "In", "In", "In", "In", "In", "In", "In", "P", "P", "P", "Al", "Al", "Al", "P", "P", "P", "Al", "Al", "Al", "P", "P", "P", "Al", "Al", "Al", "P", "P", "P", "Al", "Al", "Al", "P", "P", "P", "Al", "Al", "Al", "P", "P", "P", "Al", "Al", "Al", "P", "P", "P", "Al", "Al", "Al", "P", "P", "P", "Al", "Al", "Al", "P", "P", "P", "In", "In", "In", "In", "In", "In", "In", "In", "In", "In", "In", "In", "In", "In", "In", "In"], "cartesian_positions_angstrom": [[-4.124, 5.572, -15.627], [-3.348, 2.279, -15.519], [-0.198, 1.932, -15.381], [1.842, 3.698, -14.148], [-5.892, 3.599, -14.067], [-1.727, 4.37, -14.097], [-3.706, 3.872, -11.938], [0.06, 3.896, -11.825], [3.701, 3.868, -11.89], [-3.856, 1.981, -10.24], [-0.008, 1.923, -10.258], [-3.876, 5.796, -10.271], [-1.94, 5.823, -8.915], [-1.934, 1.946, -8.889], [-5.801, 5.788, -8.913], [1.933, 3.862, -7.542], [-5.806, 3.87, -7.526], [-1.929, 3.885, -7.535], [-3.865, 3.87, -6.161], [-0.006, -0.001, -6.16], [0.003, 3.871, -6.16], [-3.869, 5.804, -4.788], [0.0, 1.935, -4.788], [0.0, 5.804, -4.788], [-1.935, 1.935, -3.42], [-1.935, 5.804, -3.42], [-5.804, 5.804, -3.42], [-1.935, 3.869, -2.052], [-5.804, 3.869, -2.052], [1.935, 3.869, -2.052], [0.0, 0.0, -0.684], [0.0, 3.869, -0.684], [-3.869, 3.869, -0.684], [0.0, 1.935, 0.684], [0.0, 5.804, 0.684], [-3.869, 5.804, 0.684], [-1.935, 5.804, 2.052], [1.935, 1.935, 2.052], [-1.935, 1.935, 2.052], [-5.804, 3.869, 3.42], [1.935, 3.869, 3.42], [-1.935, 3.869, 3.42], [0.0, 3.869, 4.788], [-3.869, 3.869, 4.788], [0.0, 0.0, 4.788], [-0.003, 5.798, 6.157], [-3.87, 5.803, 6.159], [-0.006, 1.934, 6.163], [-5.806, 5.804, 7.531], [-1.945, 1.918, 7.536], [-1.934, 5.796, 7.531], [1.936, 3.855, 8.92], [-1.961, 3.856, 8.899], [-5.795, 3.866, 8.894], [3.895, 3.847, 10.278], [-3.882, 3.876, 10.298], [-0.032, 3.833, 10.259], [-3.919, 1.902, 11.579], [-3.876, 5.814, 11.677], [0.046, 1.902, 11.637], [-1.916, 5.824, 13.294], [-5.805, 6.067, 13.33], [-1.957, 1.669, 13.135], [-2.086, 3.638, 15.252], [0.898, 4.045, 15.468], [-5.182, 3.991, 15.301], [-1.066, 1.883, 17.556], [-2.811, 7.258, 17.756], [-0.358, 5.096, 18.587], [-3.396, 4.201, 17.828], [-5.738, 6.445, 17.807], [-3.718, 4.487, 20.783], [-0.54, 5.27, 21.673], [1.679, 2.845, 20.715], [-6.713, 3.582, 20.675], [-1.293, 2.025, 20.602]]}}, {"contact_face": "(112)", "contact_strains_percent": [1.1, -4.9], "area_angstrom2": 89.8, "formula": "Al54In49P60", "electron_barrier_eV": 1.01, "hole_barrier_eV": 1.25, "interface_energy_J_per_m2": 0.46, "k_mesh": [6, 2, 1], "largest_force_eV_per_angstrom": 0.052, "relaxation_settled": true, "thickest_mixed_layer_angstrom": 0.0, "contact_atoms": 49, "contact_atoms_over_3.6_angstrom_from_the_semiconductors": 37, "structure_from_the_learned_potential": {"lattice_angstrom": [[3.869, 3.869, 0.0], [-11.608, 11.608, 0.0], [0.211, 0.122, 41.231]], "species": ["In", "In", "In", "In", "In", "In", "In", "In", "In", "In", "In", "In", "P", "P", "P", "P", "P", "P", "Al", "Al", "Al", "Al", "Al", "Al", "P", "P", "P", "P", "P", "P", "Al", "Al", "Al", "Al", "Al", "Al", "P", "P", "P", "P", "P", "P", "Al", "Al", "Al", "Al", "Al", "Al", "P", "P", "P", "P", "P", "P", "Al", "Al", "Al", "Al", "Al", "Al", "P", "P", "P", "P", "P", "P", "Al", "Al", "Al", "Al", "Al", "Al", "P", "P", "P", "P", "P", "P", "Al", "Al", "Al", "Al", "Al", "Al", "P", "P", "P", "P", "P", "P", "Al", "Al", "Al", "Al", "Al", "Al", "P", "P", "P", "P", "P", "P", "Al", "Al", "Al", "Al", "Al", "Al", "P", "P", "P", "P", "P", "P", "Al", "Al", "Al", "Al", "Al", "Al", "P", "P", "P", "P", "P", "P", "In", "In", "In", "In", "In", "In", "In", "In", "In", "In", "In", "In", "In", "In", "In", "In", "In", "In", "In", "In", "In", "In", "In", "In", "In", "In", "In", "In", "In", "In", "In", "In", "In", "In", "In", "In", "In"], "cartesian_positions_angstrom": [[-7.67, 13.938, -16.671], [-0.106, 5.519, -16.948], [-0.146, 1.454, -16.725], [-3.784, 6.662, -16.732], [-7.786, 8.799, -16.853], [-3.974, 9.638, -16.643], [1.696, 5.777, -14.632], [-9.749, 13.558, -14.644], [-1.93, 5.805, -14.638], [-5.667, 13.536, -14.625], [-5.732, 5.84, -14.635], [-6.062, 9.673, -14.594], [1.918, 3.862, -12.986], [-1.937, 3.858, -13.024], [-9.654, 11.614, -13.008], [-1.89, 7.756, -13.012], [-5.815, 11.612, -12.985], [-5.794, 7.749, -12.967], [-0.008, 3.853, -11.642], [3.875, 3.86, -11.658], [-3.85, 3.879, -11.635], [-7.741, 11.624, -11.626], [-3.841, 7.757, -11.65], [-3.866, 11.586, -11.632], [-0.006, 1.922, -10.277], [-0.004, 5.799, -10.281], [-7.741, 13.554, -10.262], [-3.854, 5.817, -10.278], [-7.743, 9.67, -10.277], [-3.862, 9.669, -10.256], [-1.941, 1.928, -8.9], [1.928, 1.938, -8.894], [-1.929, 5.806, -8.894], [-5.801, 13.545, -8.894], [-5.789, 5.807, -8.896], [-5.809, 9.669, -8.897], [-1.934, 3.866, -7.533], [-9.674, 11.61, -7.527], [1.931, 3.87, -7.525], [-1.926, 7.74, -7.529], [-5.804, 11.606, -7.528], [-5.801, 7.738, -7.525], [-3.868, 11.608, -6.156], [-7.739, 11.608, -6.155], [-3.865, 3.87, -6.156], [-3.863, 7.74, -6.157], [-0.001, -0.0, -6.155], [-0.003, 3.87, -6.155], [-7.738, 9.673, -4.788], [-7.738, 13.542, -4.788], [-3.869, 5.804, -4.788], [-3.869, 9.673, -4.788], [0.0, 1.935, -4.788], [0.0, 5.804, -4.788], [-1.935, 9.673, -3.42], [-5.804, 9.673, -3.42], [1.935, 5.804, -3.42], [-1.935, 5.804, -3.42], [-5.804, 13.542, -3.42], [-9.673, 13.542, -3.42], [-5.804, 7.738, -2.052], [-5.804, 11.608, -2.052], [-1.935, 3.869, -2.052], [-1.935, 7.738, -2.052], [-9.673, 11.608, -2.052], [1.935, 3.869, -2.052], [-3.869, 3.869, -0.684], [-3.869, 7.738, -0.684], [0.0, 0.0, -0.684], [0.0, 3.869, -0.684], [-7.738, 7.738, -0.684], [-7.738, 11.608, -0.684], [-3.869, 5.804, 0.684], [-3.869, 9.673, 0.684], [0.0, 1.935, 0.684], [0.0, 5.804, 0.684], [-7.738, 9.673, 0.684], [-7.738, 13.542, 0.684], [1.935, 5.804, 2.052], [-1.935, 5.804, 2.052], [-5.804, 13.542, 2.052], [1.935, 1.935, 2.052], [-5.804, 5.804, 2.052], [-5.804, 9.673, 2.052], [-1.935, 3.869, 3.42], [-1.935, 7.738, 3.42], [-9.673, 11.608, 3.42], [1.935, 3.869, 3.42], [-5.804, 7.738, 3.42], [-5.804, 11.608, 3.42], [0.0, 0.0, 4.788], [0.0, 3.869, 4.788], [-7.738, 7.738, 4.788], [-7.738, 11.608, 4.788], [-3.869, 3.869, 4.788], [-3.869, 7.738, 4.788], [-0.001, 1.933, 6.157], [0.01, 5.804, 6.157], [-7.751, 9.673, 6.162], [-7.746, 13.541, 6.164], [-3.859, 5.804, 6.156], [-3.873, 9.674, 6.153], [-5.808, 9.687, 7.524], [-1.933, 9.663, 7.512], [-9.684, 9.656, 7.541], [1.925, 1.935, 7.536], [1.942, 5.796, 7.533], [-1.922, 5.813, 7.528], [-5.808, 7.735, 8.861], [-9.701, 11.601, 8.898], [-5.816, 11.599, 8.935], [-1.911, 3.871, 8.888], [-1.915, 7.746, 8.906], [1.929, 3.866, 8.922], [-7.703, 7.737, 10.265], [-3.888, 7.724, 10.227], [-7.791, 11.59, 10.282], [-3.825, 3.867, 10.264], [3.864, 3.862, 10.29], [-0.008, 3.879, 10.294], [-3.883, 9.645, 11.586], [-7.78, 9.654, 11.654], [-3.809, 5.818, 11.601], [-7.733, 13.526, 11.634], [-0.018, 5.824, 11.64], [-0.032, 1.934, 11.641], [-5.808, 10.04, 13.184], [-1.915, 9.404, 13.126], [-5.834, 12.982, 13.271], [-1.938, 6.209, 13.294], [-9.673, 13.54, 13.232], [-1.964, 2.042, 13.288], [-5.887, 7.65, 15.109], [-9.939, 11.341, 15.124], [-1.672, 4.14, 15.34], [1.513, 3.858, 15.395], [-4.974, 4.249, 15.654], [-7.832, 9.635, 16.532], [-4.734, 10.414, 15.931], [-0.068, 1.62, 16.812], [-7.838, 13.078, 16.383], [0.568, 6.115, 17.285], [-6.352, 6.409, 18.172], [-3.639, 7.467, 17.077], [-5.964, 11.418, 18.499], [-10.162, 10.892, 18.528], [-7.417, 9.001, 19.639], [1.981, 3.38, 18.58], [-4.714, 4.424, 19.914], [-2.193, 5.081, 18.253], [-4.267, 8.341, 19.94], [-5.639, 12.975, 21.826], [-6.474, 6.682, 21.794], [-8.331, 12.707, 20.114], [0.147, 5.39, 20.46], [-0.828, 2.457, 19.805], [-2.765, 6.237, 21.551], [-5.702, 9.89, 22.184], [-4.873, 4.381, 23.194], [-8.297, 11.699, 23.056], [1.462, 3.393, 22.51], [-11.18, 11.861, 21.64], [-1.738, 3.541, 22.739]]}, "structure_relaxed_in_r2scan": {"lattice_angstrom": [[3.869, 3.869, 0.0], [-11.608, 11.608, 0.0], [0.093, 0.14, 41.446]], "species": ["In", "In", "In", "In", "In", "In", "In", "In", "In", "In", "In", "In", "P", "P", "P", "P", "P", "P", "Al", "Al", "Al", "Al", "Al", "Al", "P", "P", "P", "P", "P", "P", "Al", "Al", "Al", "Al", "Al", "Al", "P", "P", "P", "P", "P", "P", "Al", "Al", "Al", "Al", "Al", "Al", "P", "P", "P", "P", "P", "P", "Al", "Al", "Al", "Al", "Al", "Al", "P", "P", "P", "P", "P", "P", "Al", "Al", "Al", "Al", "Al", "Al", "P", "P", "P", "P", "P", "P", "Al", "Al", "Al", "Al", "Al", "Al", "P", "P", "P", "P", "P", "P", "Al", "Al", "Al", "Al", "Al", "Al", "P", "P", "P", "P", "P", "P", "Al", "Al", "Al", "Al", "Al", "Al", "P", "P", "P", "P", "P", "P", "Al", "Al", "Al", "Al", "Al", "Al", "P", "P", "P", "P", "P", "P", "In", "In", "In", "In", "In", "In", "In", "In", "In", "In", "In", "In", "In", "In", "In", "In", "In", "In", "In", "In", "In", "In", "In", "In", "In", "In", "In", "In", "In", "In", "In", "In", "In", "In", "In", "In", "In"], "cartesian_positions_angstrom": [[-7.716, 13.915, -16.788], [-0.099, 5.489, -16.896], [-0.046, 1.543, -16.739], [-3.805, 6.65, -16.708], [-7.811, 8.864, -16.807], [-3.934, 9.697, -16.702], [1.786, 5.773, -14.644], [-9.679, 13.558, -14.622], [-1.948, 5.789, -14.617], [-5.804, 13.519, -14.633], [-5.76, 5.847, -14.609], [-5.968, 9.67, -14.606], [1.921, 3.868, -12.981], [-1.946, 3.843, -13.014], [-9.658, 11.598, -13.014], [-1.912, 7.75, -13.01], [-5.824, 11.603, -12.983], [-5.807, 7.756, -12.952], [-0.012, 3.855, -11.643], [3.875, 3.864, -11.657], [-3.865, 3.869, -11.641], [-7.748, 11.607, -11.628], [-3.852, 7.749, -11.643], [-3.88, 11.595, -11.63], [-0.004, 1.924, -10.274], [-0.007, 5.797, -10.276], [-7.743, 13.546, -10.269], [-3.859, 5.807, -10.275], [-7.748, 9.668, -10.264], [-3.867, 9.668, -10.257], [-1.94, 1.928, -8.905], [1.93, 1.936, -8.9], [-1.933, 5.803, -8.897], [-5.81, 13.542, -8.895], [-5.795, 5.806, -8.9], [-5.808, 9.667, -8.897], [-1.934, 3.865, -7.533], [-9.675, 11.609, -7.528], [1.932, 3.868, -7.528], [-1.93, 7.739, -7.529], [-5.806, 11.605, -7.529], [-5.802, 7.736, -7.525], [-3.87, 11.607, -6.158], [-7.74, 11.608, -6.158], [-3.866, 3.869, -6.158], [-3.866, 7.739, -6.158], [-0.002, 0.0, -6.158], [-0.002, 3.868, -6.158], [-7.738, 9.673, -4.788], [-7.738, 13.542, -4.788], [-3.869, 5.804, -4.788], [-3.869, 9.673, -4.788], [0.0, 1.935, -4.788], [0.0, 5.804, -4.788], [-1.935, 9.673, -3.42], [-5.804, 9.673, -3.42], [1.935, 5.804, -3.42], [-1.935, 5.804, -3.42], [-5.804, 13.542, -3.42], [-9.673, 13.542, -3.42], [-5.804, 7.738, -2.052], [-5.804, 11.608, -2.052], [-1.935, 3.869, -2.052], [-1.935, 7.738, -2.052], [-9.673, 11.608, -2.052], [1.935, 3.869, -2.052], [-3.869, 3.869, -0.684], [-3.869, 7.738, -0.684], [0.0, 0.0, -0.684], [0.0, 3.869, -0.684], [-7.738, 7.738, -0.684], [-7.738, 11.608, -0.684], [-3.869, 5.804, 0.684], [-3.869, 9.673, 0.684], [0.0, 1.935, 0.684], [0.0, 5.804, 0.684], [-7.738, 9.673, 0.684], [-7.738, 13.542, 0.684], [1.935, 5.804, 2.052], [-1.935, 5.804, 2.052], [-5.804, 13.542, 2.052], [1.935, 1.935, 2.052], [-5.804, 5.804, 2.052], [-5.804, 9.673, 2.052], [-1.935, 3.869, 3.42], [-1.935, 7.738, 3.42], [-9.673, 11.608, 3.42], [1.935, 3.869, 3.42], [-5.804, 7.738, 3.42], [-5.804, 11.608, 3.42], [0.0, 0.0, 4.788], [0.0, 3.869, 4.788], [-7.738, 7.738, 4.788], [-7.738, 11.608, 4.788], [-3.869, 3.869, 4.788], [-3.869, 7.738, 4.788], [0.006, 1.931, 6.154], [0.009, 5.803, 6.151], [-7.748, 9.674, 6.162], [-7.739, 13.539, 6.16], [-3.866, 5.806, 6.15], [-3.878, 9.675, 6.154], [-5.812, 9.695, 7.528], [-1.937, 9.671, 7.508], [-9.681, 9.655, 7.541], [1.935, 1.931, 7.529], [1.944, 5.789, 7.52], [-1.927, 5.816, 7.511], [-5.814, 7.743, 8.859], [-9.683, 11.6, 8.893], [-5.817, 11.604, 8.943], [-1.914, 3.871, 8.855], [-1.922, 7.748, 8.884], [1.94, 3.86, 8.906], [-7.704, 7.743, 10.274], [-3.888, 7.739, 10.216], [-7.789, 11.594, 10.3], [-3.827, 3.871, 10.226], [3.877, 3.853, 10.279], [-0.011, 3.876, 10.253], [-3.882, 9.651, 11.583], [-7.783, 9.652, 11.668], [-3.828, 5.816, 11.557], [-7.716, 13.532, 11.645], [-0.012, 5.823, 11.583], [-0.034, 1.94, 11.6], [-5.808, 9.995, 13.2], [-1.91, 9.422, 13.119], [-5.823, 12.986, 13.306], [-1.938, 6.2, 13.201], [-9.692, 13.62, 13.194], [-1.965, 2.011, 13.228], [-5.659, 7.593, 15.165], [-10.011, 11.437, 15.079], [-1.789, 4.129, 15.267], [1.33, 3.925, 15.352], [-4.917, 4.057, 15.541], [-7.793, 9.727, 16.457], [-4.666, 10.541, 15.878], [-0.024, 1.604, 16.878], [-7.709, 12.962, 16.335], [0.746, 6.145, 17.447], [-6.332, 6.625, 18.201], [-3.461, 7.562, 17.182], [-5.858, 11.461, 18.453], [-10.228, 10.766, 18.478], [-7.317, 9.142, 19.704], [2.058, 3.267, 18.557], [-4.621, 4.505, 19.884], [-2.058, 5.127, 18.241], [-4.111, 8.44, 20.052], [-5.707, 12.846, 21.697], [-6.493, 6.653, 21.949], [-8.452, 12.472, 20.146], [0.101, 5.435, 20.52], [-0.783, 2.421, 19.916], [-2.85, 6.266, 21.7], [-5.768, 9.778, 22.367], [-4.976, 4.337, 23.376], [-8.313, 11.624, 23.202], [1.307, 3.499, 22.612], [-11.269, 11.868, 21.899], [-1.904, 3.508, 22.839]]}}, {"contact_face": "(001)", "contact_strains_percent": [-5.7, -5.7], "area_angstrom2": 74.9, "formula": "Al40In50P45", "electron_barrier_eV": 1.03, "hole_barrier_eV": 1.23, "interface_energy_J_per_m2": 0.42, "k_mesh": [4, 4, 1], "largest_force_eV_per_angstrom": 0.057, "relaxation_settled": true, "thickest_mixed_layer_angstrom": 0.0, "contact_atoms": 50, "contact_atoms_over_3.6_angstrom_from_the_semiconductors": 40, "structure_from_the_learned_potential": {"lattice_angstrom": [[3.869, 7.738, 0.0], [-7.738, 3.869, 0.0], [-0.447, 2.035, 41.788]], "species": ["In", "In", "In", "In", "In", "In", "In", "In", "In", "In", "In", "In", "In", "In", "In", "In", "In", "P", "P", "P", "P", "P", "Al", "Al", "Al", "Al", "Al", "P", "P", "P", "P", "P", "Al", "Al", "Al", "Al", "Al", "P", "P", "P", "P", "P", "Al", "Al", "Al", "Al", "Al", "P", "P", "P", "P", "P", "Al", "Al", "Al", "Al", "Al", "P", "P", "P", "P", "P", "Al", "Al", "Al", "Al", "Al", "P", "P", "P", "P", "P", "Al", "Al", "Al", "Al", "Al", "P", "P", "P", "P", "P", "Al", "Al", "Al", "Al", "Al", "P", "P", "P", "P", "P", "Al", "Al", "Al", "Al", "Al", "P", "P", "P", "P", "P", "In", "In", "In", "In", "In", "In", "In", "In", "In", "In", "In", "In", "In", "In", "In", "In", "In", "In", "In", "In", "In", "In", "In", "In", "In", "In", "In", "In", "In", "In", "In", "In", "In"], "cartesian_positions_angstrom": [[-7.444, 3.744, -16.417], [-0.041, 2.91, -16.216], [-1.427, 5.878, -15.72], [-4.067, 2.154, -15.906], [-3.356, 8.417, -16.52], [1.604, 5.909, -16.013], [-4.558, 5.249, -15.668], [-5.674, 7.532, -14.15], [1.898, 8.315, -14.27], [-1.975, 3.597, -13.958], [-6.038, 3.336, -13.792], [-1.751, 8.099, -13.877], [0.113, 3.845, -11.942], [-3.864, 7.771, -11.913], [3.554, 7.764, -11.832], [-3.934, 3.86, -11.864], [0.236, 7.734, -11.842], [-3.904, 9.672, -10.248], [0.024, 5.769, -10.281], [0.001, 1.958, -10.246], [-3.866, 5.824, -10.286], [0.014, 9.674, -10.229], [-1.925, 5.806, -8.932], [-1.942, 9.673, -8.912], [-5.797, 5.798, -8.907], [1.924, 5.784, -8.876], [-1.928, 1.965, -8.877], [-1.936, 7.734, -7.549], [-5.802, 3.865, -7.538], [1.935, 7.742, -7.535], [-1.931, 3.897, -7.523], [-5.805, 7.722, -7.52], [0.0, 7.741, -6.162], [-3.87, 3.871, -6.157], [-3.865, 7.736, -6.159], [-0.001, 0.0, -6.16], [0.002, 3.87, -6.151], [0.0, 9.673, -4.788], [-3.869, 5.804, -4.788], [-3.869, 9.673, -4.788], [0.0, 1.935, -4.788], [0.0, 5.804, -4.788], [1.935, 5.804, -3.42], [-1.935, 1.935, -3.42], [-1.935, 5.804, -3.42], [-1.935, 9.673, -3.42], [-5.804, 5.804, -3.42], [1.935, 7.738, -2.052], [-1.935, 3.869, -2.052], [-1.935, 7.738, -2.052], [-5.804, 3.869, -2.052], [1.935, 3.869, -2.052], [-3.869, 7.738, -0.684], [0.0, 0.0, -0.684], [0.0, 3.869, -0.684], [0.0, 7.738, -0.684], [-3.869, 3.869, -0.684], [-3.869, 9.673, 0.684], [0.0, 1.935, 0.684], [0.0, 5.804, 0.684], [-3.869, 1.935, 0.684], [-3.869, 5.804, 0.684], [-1.935, 5.804, 2.052], [-1.935, 9.673, 2.052], [-5.804, 5.804, 2.052], [1.935, 5.804, 2.052], [-1.935, 1.935, 2.052], [-1.935, 7.738, 3.42], [-5.804, 3.869, 3.42], [1.935, 3.869, 3.42], [1.935, 7.738, 3.42], [-1.935, 3.869, 3.42], [0.0, 3.869, 4.788], [0.0, 7.738, 4.788], [-3.869, 3.869, 4.788], [-3.869, 7.738, 4.788], [0.0, 0.0, 4.788], [0.003, 5.805, 6.16], [-3.87, 1.935, 6.164], [-3.867, 5.802, 6.159], [-3.866, 9.672, 6.157], [-0.005, 1.936, 6.158], [-5.807, 5.802, 7.518], [-1.932, 5.801, 7.53], [1.941, 5.806, 7.525], [-1.936, 9.671, 7.535], [-1.936, 1.938, 7.535], [-5.792, 7.735, 8.883], [-5.83, 3.876, 8.903], [-1.923, 7.734, 8.91], [-1.943, 3.871, 8.912], [1.95, 7.735, 8.909], [0.018, 3.853, 10.248], [-3.867, 7.74, 10.262], [-3.901, 3.88, 10.263], [0.021, 7.735, 10.276], [-7.743, 3.872, 10.311], [0.005, 9.685, 11.6], [-3.867, 9.653, 11.648], [0.038, 5.773, 11.613], [-3.913, 5.819, 11.632], [0.013, 1.954, 11.656], [-1.946, 2.268, 13.229], [-1.908, 9.515, 13.244], [-1.934, 5.654, 13.171], [1.944, 5.711, 13.29], [-5.814, 5.887, 13.326], [1.633, 7.902, 15.161], [-5.597, 3.777, 15.3], [-1.419, 7.502, 15.333], [-2.593, 4.057, 15.547], [-5.872, 7.766, 15.589], [-0.508, 2.972, 17.361], [-3.443, 8.371, 17.232], [0.736, 6.067, 17.403], [-0.146, -0.216, 17.191], [-0.113, 9.575, 17.268], [-5.104, 5.577, 17.674], [-2.123, 5.71, 18.256], [0.435, 1.164, 19.834], [-6.04, 2.049, 19.701], [-3.336, 3.344, 20.213], [-2.628, 0.313, 19.76], [2.501, 4.987, 19.738], [-4.474, 6.14, 20.811], [-1.438, 7.121, 21.026], [-0.324, 4.156, 20.451], [-1.387, 1.829, 22.463], [-0.266, -1.098, 22.05], [-5.5, 4.127, 23.018], [-4.307, 1.382, 23.388], [0.786, 6.282, 22.995], [1.399, 3.313, 23.142], [-3.364, 7.848, 23.434], [-2.395, 4.797, 23.193]]}, "structure_relaxed_in_r2scan": {"lattice_angstrom": [[3.869, 7.738, 0.0], [-7.738, 3.869, 0.0], [-0.384, 2.109, 41.754]], "species": ["In", "In", "In", "In", "In", "In", "In", "In", "In", "In", "In", "In", "In", "In", "In", "In", "In", "P", "P", "P", "P", "P", "Al", "Al", "Al", "Al", "Al", "P", "P", "P", "P", "P", "Al", "Al", "Al", "Al", "Al", "P", "P", "P", "P", "P", "Al", "Al", "Al", "Al", "Al", "P", "P", "P", "P", "P", "Al", "Al", "Al", "Al", "Al", "P", "P", "P", "P", "P", "Al", "Al", "Al", "Al", "Al", "P", "P", "P", "P", "P", "Al", "Al", "Al", "Al", "Al", "P", "P", "P", "P", "P", "Al", "Al", "Al", "Al", "Al", "P", "P", "P", "P", "P", "Al", "Al", "Al", "Al", "Al", "P", "P", "P", "P", "P", "In", "In", "In", "In", "In", "In", "In", "In", "In", "In", "In", "In", "In", "In", "In", "In", "In", "In", "In", "In", "In", "In", "In", "In", "In", "In", "In", "In", "In", "In", "In", "In", "In"], "cartesian_positions_angstrom": [[-7.45, 3.692, -16.413], [-0.034, 2.846, -16.23], [-1.485, 5.871, -15.765], [-4.113, 2.144, -15.9], [-3.437, 8.358, -16.494], [1.542, 5.904, -16.053], [-4.646, 5.313, -15.695], [-5.728, 7.569, -14.099], [1.903, 8.282, -14.271], [-1.962, 3.583, -14.032], [-5.995, 3.362, -13.789], [-1.721, 8.103, -13.919], [0.048, 3.866, -11.922], [-3.828, 7.769, -11.922], [3.569, 7.773, -11.851], [-3.904, 3.852, -11.858], [0.193, 7.749, -11.834], [-3.892, 9.68, -10.26], [0.034, 5.783, -10.264], [0.008, 1.96, -10.248], [-3.847, 5.826, -10.288], [0.029, 9.68, -10.205], [-1.919, 5.81, -8.923], [-1.939, 9.681, -8.912], [-5.784, 5.799, -8.918], [1.942, 5.783, -8.881], [-1.912, 1.96, -8.871], [-1.934, 7.741, -7.543], [-5.798, 3.872, -7.535], [1.942, 7.738, -7.529], [-1.926, 3.894, -7.519], [-5.798, 7.72, -7.521], [0.002, 7.74, -6.165], [-3.867, 3.871, -6.159], [-3.862, 7.736, -6.159], [0.004, 0.0, -6.16], [0.006, 3.87, -6.154], [0.0, 9.673, -4.788], [-3.869, 5.804, -4.788], [-3.869, 9.673, -4.788], [0.0, 1.935, -4.788], [0.0, 5.804, -4.788], [1.935, 5.804, -3.42], [-1.935, 1.935, -3.42], [-1.935, 5.804, -3.42], [-1.935, 9.673, -3.42], [-5.804, 5.804, -3.42], [1.935, 7.738, -2.052], [-1.935, 3.869, -2.052], [-1.935, 7.738, -2.052], [-5.804, 3.869, -2.052], [1.935, 3.869, -2.052], [-3.869, 7.738, -0.684], [0.0, 0.0, -0.684], [0.0, 3.869, -0.684], [0.0, 7.738, -0.684], [-3.869, 3.869, -0.684], [-3.869, 9.673, 0.684], [0.0, 1.935, 0.684], [0.0, 5.804, 0.684], [-3.869, 1.935, 0.684], [-3.869, 5.804, 0.684], [-1.935, 5.804, 2.052], [-1.935, 9.673, 2.052], [-5.804, 5.804, 2.052], [1.935, 5.804, 2.052], [-1.935, 1.935, 2.052], [-1.935, 7.738, 3.42], [-5.804, 3.869, 3.42], [1.935, 3.869, 3.42], [1.935, 7.738, 3.42], [-1.935, 3.869, 3.42], [0.0, 3.869, 4.788], [0.0, 7.738, 4.788], [-3.869, 3.869, 4.788], [-3.869, 7.738, 4.788], [0.0, 0.0, 4.788], [0.001, 5.805, 6.16], [-3.873, 1.935, 6.164], [-3.869, 5.803, 6.16], [-3.867, 9.673, 6.158], [-0.008, 1.936, 6.159], [-5.809, 5.802, 7.522], [-1.934, 5.802, 7.533], [1.938, 5.806, 7.528], [-1.938, 9.672, 7.538], [-1.941, 1.936, 7.538], [-5.799, 7.736, 8.888], [-5.826, 3.876, 8.903], [-1.93, 7.735, 8.909], [-1.945, 3.872, 8.91], [1.939, 7.736, 8.908], [0.01, 3.857, 10.257], [-3.872, 7.733, 10.268], [-3.897, 3.881, 10.27], [0.009, 7.73, 10.28], [-7.748, 3.872, 10.3], [0.001, 9.681, 11.602], [-3.877, 9.657, 11.633], [0.015, 5.775, 11.619], [-3.911, 5.815, 11.64], [0.009, 1.951, 11.65], [-1.942, 2.23, 13.228], [-1.93, 9.575, 13.233], [-1.942, 5.726, 13.214], [1.939, 5.79, 13.274], [-5.824, 5.836, 13.323], [1.612, 7.915, 15.231], [-5.591, 3.763, 15.381], [-1.417, 7.574, 15.372], [-2.611, 4.017, 15.519], [-5.877, 7.782, 15.536], [-0.484, 3.008, 17.354], [-3.504, 8.427, 17.23], [0.741, 6.037, 17.438], [-0.15, -0.147, 17.168], [-0.08, 9.57, 17.31], [-5.099, 5.634, 17.719], [-2.126, 5.725, 18.186], [0.42, 1.164, 19.817], [-6.052, 1.991, 19.72], [-3.306, 3.284, 20.19], [-2.571, 0.244, 19.821], [2.504, 4.946, 19.796], [-4.492, 6.079, 20.854], [-1.462, 7.063, 20.964], [-0.34, 4.144, 20.52], [-1.367, 1.806, 22.514], [-0.219, -1.121, 22.019], [-5.503, 4.12, 23.03], [-4.313, 1.338, 23.255], [0.815, 6.263, 22.899], [1.458, 3.289, 23.091], [-3.331, 7.834, 23.391], [-2.357, 4.797, 23.151]]}}], "notes_on_the_results": {"notes": ["in cells 1, 2, 3 and 4 the two interfaces together are rich in the semiconductor's anions, as the search could choose among a face's endings and add atoms; a real contact with fewer to draw on could have another barrier", "the search could add or remove atoms at the chemical potentials given, as if from a reservoir, and the interface energy includes what that gained; had the two crystals been their only source, with pure elements left over, the same cells would give 0.85 J/m², or less if those elements reacted in turn", "in cell 3 the thin contact has sheared, changed its structure or lost its order, as most atoms in its middle have left its crystal's sites, and the interface energy includes what that gained", "the learned potential has this contact's own cell up to 4% from r²SCAN's, so its choice of cells, and the strain energy that the interface energy rests on, are less sure"]}, "run_times": ["structure search with the learned potential PET-MAD, 8 runs (76 to 163 atoms): 328 to 899 s each on 16 vCPUs (AMD EPYC).", "r²SCAN relaxation in our DFT code, 4 runs (76 to 163 atoms): 65 to 166 s each on 16 vCPUs (Intel Xeon).", "r²SCAN single point in our DFT code (125 atoms): 418 s on 16 vCPUs (Intel Xeon).", "r²SCAN single point in our DFT code, 3 runs (76 to 163 atoms): 125 to 213 s each on 16 vCPUs (AMD EPYC, Intel Xeon)."]}